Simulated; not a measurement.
{"formula": "ZrRuTe", "space_group": "F-43m", "property": "second-order optical susceptibility", "method": {"name": "r²SCAN perturbation theory to third order, for the electrons at low frequency with the ions held", "program": "The DFT code, with our own scripts for the figures over directions", "known_error": "In our tests on CdTe, ZnGeP₂, GaAs and ZnO, whose gaps in r²SCAN are under 1.5 eV, the largest entries were 1.2, 1.2, 1.35 and 3.2 times those measured with infrared light (ZnO's by Zu et al., arXiv:2304.14532), and a smaller entry was far rougher."}, "notes": ["The response has local fields but no excitons, and keeps r²SCAN's own gap, which is about 1.5 eV on its k-mesh, though a mesh can miss the band edges.", "d is half of χ⁽²⁾, in Voigt's notation with x, y and z along a, b and c. Symmetry, and Kleinman's at low frequency, gives the entries that aren't listed, and all change sign in the inverted crystal.", "A powder's d is Kurtz and Perry's root mean square over orientations, which ignores phase matching. The largest d is a size, without its sign.", "A direction in square brackets is a lattice vector's.", "The values leave out spin–orbit coupling.", "The remaining notes are on the crystal's structure and ground state.", "The gap in r²SCAN is typically 20 to 30% too narrow, by our tests."], "values": {"powder_d_pm_per_V": 40.5, "largest_d_with_pump_and_harmonic_polarised_alike_pm_per_V": 55.4, "light_polarised_for_that_d": "along [111]", "d_pm_per_V": {"d14": -47.9}, "refractive_index": 3.963, "miller_ratio_pm_per_V": 0.013}, "structure": {"cell": {"a": 6.292}, "sites": [["Zr", "4a", 0, 0, 0], ["Ru", "4c", 0.25, 0.25, 0.25], ["Te", "4b", 0.5, 0.5, 0.5]], "relaxed_in": "r²SCAN", "starting_structure": "a calculated one from the Open Quantum Materials Database"}, "ground_state": {"method": "r²SCAN", "program": "dft", "energy_above_hull_meV_per_atom": 0, "magnetic_order": "none"}, "notes_on_the_results": {"notes": ["Miller's ratio is the powder's d over the cube of the mean linear susceptibility. The run bounds its own numerical error at 0.04 pm/V in an entry of d."]}, "run_times": {"this_property": ["r²SCAN DFPT Raman tensors and χ⁽²⁾ with their ground state (3 atoms, 5×5×5 k-mesh, 7×7×7 k-mesh for the density and further k-points of its own for the field's response): 23 s on 16 vCPUs (AMD EPYC)."]}}